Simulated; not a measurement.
{"formula": "TiCl2", "space_group": "P-3m1", "property": "relaxed structure and ground state", "method": {"name": "r²SCAN", "program": "ABINIT 10.8.3", "in_general": "The crystal is relaxed with density functional theory in ABINIT, a plane-wave PAW code, using r²SCAN, a meta-GGA functional, with spin. DFT starts from a learned potential's guess (PET-MAD or PET-OMat) where that lies near the starting structure, and from the starting structure too where the guess goes far. A few collinear magnetic orders are tried wherever a moment survives, and the relaxation keeps the starting symmetry unless such an order lowers it. All this is at 0 K, for perfectly ordered crystals, without zero-point energy, spin–orbit coupling, a Hubbard U or long-range dispersion forces. ABINIT's PAW files are the JTH set, which was made with PBE."}, "caution": "Some of these results are doubtful; see the notes after them.", "values": {"volume_Å3_per_atom": 49.67, "density_g_per_cm3": 1.32, "formation_energy_eV_per_atom": -1.794, "band_gap_eV": 0.91, "least_direct_gap_eV": 1.07, "magnetic_order": "antiferromagnetic", "net_spin_moment_μB_per_formula_unit": 0.0, "largest_atomic_spin_moment_μB": 1.48}, "structure": {"cell": {"a": 3.691, "c": 12.632}, "sites": [["Ti", "1a", 0, 0, 0], ["Cl", "2d", "1/3", "2/3", 0.1105]], "relaxed_in": "r²SCAN", "starting_structure": "a calculated one from the Materials Project", "before_relaxation": {"space_group": "P-3m1", "cell": {"a": 3.527, "c": 6.824}, "sites": [["Ti", "1a", 0, 0, 0], ["Cl", "2d", "1/3", "2/3", 0.2195]]}}, "notes_on_the_results": {"notes": ["Relaxed TiCl₂: space group P-3m1, 3 atoms in the primitive cell, 49.67 Å³ per atom, 1.32 g/cm³", "Neighbours: Ti has 6 Cl at 2.55 Å [TiCl₆ octahedron]. Cl has 3 Ti at 2.55 Å. The shortest Ti–Ti distance is 3.69 Å.", "The strongest bonds, judged by their lengths, form layers.", "This relaxation began from a learned potential's guess, far from the starting structure, from which the calculation couldn't be completed.", "Formation energy: −1.794 eV per atom, from ω-Ti (space group P6/mmm, lower in r²SCAN than its usual form) and Cl₂ molecules.", "Magnetism: antiferromagnetic, with no net moment. Spins are opposed in 2/3 of the Ti–Ti pairs at 3.69 Å. The spins form alternating (011) layers, 3.1 Å apart. The moments within atomic spheres, whose radii are about 0.4 of each atom's shortest bond and so grow with it, are Ti ±1.48 μB.", "This is the lowest state found from eight collinear starts (one more did not converge). On the structure relaxed from parallel spins, rougher runs with fewer k-points give the states these energies in meV per Ti, by the share of Ti–Ti pairs that are opposed: this order (2/3 at 3.69 Å, 2/3 at 6.39 Å and all at 12.63 Å), −45; 2/3 at 3.69 Å, 2/3 at 6.39 Å and none at 12.63 Å, −42; 2/3 at 3.69 Å, 1/3 at 6.39 Å and half at 12.63 Å, −40; 2/3 at 3.69 Å, 1/3 at 6.39 Å and none at 12.63 Å, −36; parallel, 0. Relaxing this state failed or led to another, so its structure is not its own minimum. The list leaves out further states, from −36 up.", "Band gap (r²SCAN): 0.91 eV, indirect. The least direct gap is 1.07 eV. That is in the zone of the magnetic cell, which is twice as large as the crystal's primitive cell and folds its bands."], "on_the_method": {"caveats": ["Its layers, chains or molecules are all but unbound in this functional, so its volume probably depends on where the relaxation stopped."]}}, "run_times": {"this_calculation": ["ABINIT, r²SCAN single point, 17 runs: from 45 s (3 atoms, 75 k-points, spin-polarised, light settings) to 5.5 h (12 atoms, 32 k-points, spin-polarised, cell with vacuum) on 16 vCPUs, summing to 14 h.", "The learned potential PET-OMat, finite-difference Hessian to precondition DFT's relaxation, 10 runs: from 7 s to 13 s (both of those: 3 atoms) on 4 vCPUs, summing to 95 s.", "ABINIT, r²SCAN relaxation, unconverged, 3 runs (spin-polarised, 26 steps): from 65 min (3 atoms, 405 k-points) to 7.7 h (6 atoms, 49 k-points) on 16 vCPUs (AMD EPYC), summing to 13 h.", "ABINIT, r²SCAN relaxation (3 atoms, 192 k-points, spin-polarised, cell with vacuum, 4 steps): 15 min on 16 vCPUs (Intel Xeon).", "ABINIT, r²SCAN relaxation, with its SCF unconverged, 6 runs (spin-polarised): from 24 min (3 atoms, 144 k-points) to 7.5 h (12 atoms, 24 k-points, cell with vacuum) on 16 vCPUs, summing to 18 h.", "ABINIT, check of an input that wasn't run, unfinished, 4 runs: 1 to 2 s each on 16 vCPUs (AMD EPYC), summing to 7 s.", "ABINIT, r²SCAN single point, with its SCF unconverged, 2 runs (6 atoms, 36 k-points, spin-polarised, cell with vacuum, light settings): 46 to 47 min each on 16 vCPUs (AMD EPYC).", "ABINIT, r²SCAN relaxation, unfinished, 2 runs (spin-polarised): 8.0 h (12 atoms, 20 k-points, cell with vacuum) and 8.0 h (6 atoms, 49 k-points) on 16 vCPUs (AMD EPYC).", "ABINIT, r²SCAN relaxation, unfinished (12 atoms, 25 k-points, spin-polarised, cell with vacuum): 8.0 h on 32 vCPUs (AMD EPYC).", "ABINIT, r²SCAN single point with band energies (6 atoms, 64 k-points, bands at 182 k-points, spin-polarised): 13 min on 16 vCPUs (AMD EPYC).", "Together these used 1268 vCPU-hours."]}}